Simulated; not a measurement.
{"formula": "AgSe6Br2", "space_group": "P-1", "property": "electric field gradients and quadrupole couplings", "method": {"name": "r²SCAN+rVV10", "program": "dft", "known_error": "In our tests on 74 crystals, none a known magnet or with a U, 83 quadrupole couplings lay typically 10% from the measured ones, but small ones can be far off, and in four salts with nearly degenerate d orbitals Fe's Mössbauer splittings were mostly 1.6 to 3 times too large."}, "notes": ["The gradients are for atoms at rest. Vzz is the tensor's principal value of largest size. A coupling is the size of eQVzz/h, for the isotope's tabulated quadrupole moment Q (Stone, IAEA, INDC(NDS)-0833, 2021). A site's number counts its element's sites in the structure's order.", "The gradients are those of the magnetic state, whose order, uneven filling of the orbitals or slight distortion can give a site a gradient or an asymmetry that the structure's symmetry forbids. Where it makes a site's atoms differ, the largest is given. An NQR line leaves out the hyperfine field of that order, which would split it."], "caution": "Some of these results are doubtful; see the notes after them.", "structure": {"cell": {"a": 4.192, "b": 7.777, "c": 7.995, "alpha": 68.14, "beta": 91.05, "gamma": 83.61}, "sites": [["Ag", "1a", 0, 0, 0], ["Se", "2i", 0.0985, 0.5194, 0.7675], ["Se", "2i", 0.146, 0.2221, 0.4826], ["Se", "2i", 0.1594, 0.7089, 0.2973], ["Br", "2i", 0.4589, 0.841, 0.8606]], "relaxed_in": "r²SCAN+rVV10", "starting_structure": "a calculated one, made by putting other elements into a structure from the Materials Project or the Crystallography Open Database and relaxing it with the learned potential PET-OMat"}, "values": {"sites": {"Ag": {"Vzz_1e21_V_per_m2": 1.75, "asymmetry": 0.88}, "Se1": {"Vzz_1e21_V_per_m2": -63.0, "asymmetry": 0.25}, "Se2": {"Vzz_1e21_V_per_m2": -63.4, "asymmetry": 0.25}, "Se3": {"Vzz_1e21_V_per_m2": -39.6, "asymmetry": 0.42}, "Br": {"Vzz_1e21_V_per_m2": 21.7, "asymmetry": 0.25, "Vzz_axis": "towards a neighbouring Ag", "isotope": "79Br", "quadrupole_coupling_size_MHz": 162, "highest_NQR_line_MHz": 81.7}}}, "ground_state": {"method": "r²SCAN+rVV10", "program": "dft", "energy_above_hull_meV_per_atom": 15, "magnetic_order": "antiferromagnetic"}, "notes_on_the_results": {"notes": ["By Löwdin's projections, Br's p orbital along the axis of Vzz holds 1.72 electrons, and the two across it 1.89 each on average. These counts move charge from anions to cations, so they compare only between sites with like neighbours, and to about 0.03 electron. In our tests an imbalance of under 0.2 electron followed the gradient poorly.", "At Ag, Se1, Se2 and Se3, a coarser mesh of k-points may change the gradient by up to a quarter, or by 0.04 × 10²¹ V/m² where it is small.", "Where the asymmetry is near 1, Vzz's sign and axis say little.", "The remaining notes are on the crystal's structure and ground state.", "Only some starts reach its moments, and DFT often gives such a metal moments that the real one lacks, so this one's may not be real.", "The ground state's bands, in r²SCAN+rVV10, touch or overlap only slightly, and that functional can close a real gap."]}, "run_times": {"this_property": ["r²SCAN+rVV10 single point with electric field gradients, 2 runs (18 atoms, spin-polarised): 2.4 min (210 k-points) and 3.5 min (416 k-points) on 16 vCPUs (Intel Xeon).", "r²SCAN+rVV10 single point (18 atoms, 210 k-points, spin-polarised): 2.5 min on 16 vCPUs (Intel Xeon).", "Together these used 2.2 vCPU-hours."]}}